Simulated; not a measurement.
{"formula": "Co2PdPt3", "space_group": "P4/mmm", "property": "orbital make-up of the electronic states", "method": {"name": "r²SCAN, with Löwdin's projections of the states", "program": "our DFT code", "known_error": "In our tests on 61 crystals, our DFT code and VASP agreed within 0.05 eV on a centre and 1 point on a share nine times in ten, but another choice of orbitals often changes a share by 10 to 60% of itself, and typically moves a centre by 0.1 eV, or by 0.3 for an early metal's d and 0.7 for a metal's p."}, "notes": ["Our DFT code projects the states on free atoms' orbitals, made orthogonal by Löwdin's method, and our own script averages over energy, so counts and shares are approximate.", "A shell's centre is the mean energy of the middle 80% of its filled states, over all its element's atoms, and its marks are the means around their 10% and 90% points. Its count includes its share of the bonds, so a formally empty shell has one too.", "Energies are from the Fermi level, and states are counted down to −12 eV. A shell may have gaps between its marks, so its centre is a mean and needn't be a level. Weight in a distant band can pull a mark far out, and the centre too.", "Densities of states are of both spins, and are converged to about 5%, except beside narrow peaks and in dips. Those at the Fermi level are averaged over about 0.1 eV, so beside a steep edge they take in its tail.", "The rest of the states lies in shells that aren't named, such as most elements' outer s, or in no orbital, as between the atoms. Most metals' empty p shells aren't projected on, so their neighbours' counts and shares take in part of that weight.", "These states are calculated without spin–orbit coupling, which would split Pt 5d.", "The remaining notes are on the crystal's structure and ground state.", "r²SCAN puts the magnetic metals Cr, Fe and Co too low in energy beside many of their compounds, so one that has been made can seem unstable, most of all where that element is among its competing phases.", "r²SCAN can give a metal moments that are too large, or that the real one lacks, and can choose the wrong order."], "values": {"filled_shells": {"Co 3d": {"electrons_per_atom": 7.6, "centre_eV": -2.79, "lower_mark_eV": -5.2, "upper_mark_eV": -0.6}, "Pd 4d": {"electrons_per_atom": 9.3, "centre_eV": -2.67, "lower_mark_eV": -5.2, "upper_mark_eV": -0.7}, "Pt 5d": {"electrons_per_atom": 9.0, "centre_eV": -3.57, "lower_mark_eV": -5.9, "upper_mark_eV": -1.0}}, "states_at_the_fermi_level_per_eV_per_atom": 0.77, "mean_states_per_eV_per_atom_in_ranges_from_the_fermi_level": {"−1.5 to 0 eV": 1.34, "−0.3 to 0 eV": 0.9, "0 to 0.3 eV": 0.71, "0 to 1.5 eV": 0.78}, "shares_at_the_fermi_level_percent": {"Co 3d": 46, "Pt 5d": 28, "Pd 4d": 13, "the rest": 12}, "states_at_the_fermi_level_per_eV_per_atom_of_its_element": {"Co 3d": 1.07, "Pd 4d": 0.62, "Pt 5d": 0.44}}, "structure": {"cell": {"a": 2.705, "c": 11.412}, "sites": [["Co", "2g", 0, 0, 0.3378], ["Pd", "1a", 0, 0, 0], ["Pt", "1d", 0.5, 0.5, 0.5], ["Pt", "2h", 0.5, 0.5, 0.1821]], "relaxed_in": "r²SCAN", "starting_structure": "a calculated one from the Alexandria database"}, "ground_state": {"method": "r²SCAN", "program": "our DFT code", "energy_above_hull_meV_per_atom": 1, "magnetic_order": "ferromagnetic"}, "notes_on_the_results": {"notes": ["Within 1.5 eV of the Fermi level the density of states, per eV and atom and averaged over about 0.1 eV, is highest (1.66) at −1.30 eV. Within 1.5 eV of the Fermi level it is lowest (0.41) at the upper end of that range."]}, "run_times": {"this_property": ["Our DFT code, r²SCAN single point with density of states (6 atoms, 507 k-points, 3,456-point k-mesh for the density of states, spin-polarised): 25 s on 16 vCPUs (AMD EPYC)."]}}